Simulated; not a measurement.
{"formula": "CaRh4B4", "space_group": "P4_2/n", "property": "plasma frequency and Fermi velocity", "method": {"name": "r²SCAN", "program": "The DFT code and BoltzTraP2 26.3.1", "known_error": "In our tests on 28 metals, its plasma frequencies missed the measured ones by 13% in the median and were mostly too high, most of all in the magnets Fe and FeSn, at 1.7 and 2.6 times the measured."}, "notes": ["BoltzTraP2 interpolated the bands from 336 irreducible k-points. The sums over the Fermi surface are at 300 K, without spin–orbit coupling. The plasma frequency is Drude's, unscreened. All electrons are taken to have one mean free path λ, which isn't calculated. Correlations that make electrons heavier are left out."], "values": {"plasma_frequency_eV": 3.13, "rms_fermi_velocity_1e5_m_per_s": 3.49, "resistivity_times_mean_free_path_1e-16_ohm_m2": 18.6, "lowest_plasma_frequency_eV": 1.9, "highest_plasma_frequency_eV": 4.7, "resistivity_times_mean_free_path_along_best_axis_1e-16_ohm_m2": 8.68, "resistivity_times_mean_free_path_along_worst_axis_1e-16_ohm_m2": 43.7}, "structure": {"origin_choice": 2, "cell": {"a": 7.433, "c": 4.03}, "sites": [["Ca", "2a", 0.25, 0.25, 0.25], ["Rh", "8g", 0.1007, 0.6352, 0.1401], ["B", "8g", 0.0429, 0.9128, 0.1414]], "relaxed_in": "r²SCAN", "starting_structure": "a calculated one from the Alexandria database"}, "ground_state": {"method": "r²SCAN", "program": "dft", "energy_above_hull_meV_per_atom": 11, "magnetic_order": "none"}, "notes_on_the_results": {"notes": ["The plasma frequency is 1.90 eV in the ab plane and 4.70 along c, with a root mean square of 3.13. On their own k-mesh, these sums have 0.38 states per eV and atom at the Fermi level.", "The resistivity times λ is 43.7 × 10⁻¹⁶ Ω m² in the ab plane and 8.68 along c, with a harmonic mean of 18.6."]}, "run_times": {"this_property": ["r²SCAN single point with band energies, 5 runs (18 atoms, 192 k-points): from 14 s (bands at 56 k-points) to 24 s (bands at 320 k-points) on 16 vCPUs (AMD EPYC), summing to 93 s.", "BoltzTraP2, band interpolation and Boltzmann transport, 3 runs (18 atoms, 5 bands): from 3 s (56 irreducible k-points) to 3 s (336 irreducible k-points) on 4 vCPUs (AMD EPYC), summing to 9 s.", "Together these used 25 vCPU-minutes."]}}